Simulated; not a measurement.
{"series": "The residual resistivity of amorphous Ta–N–O with Ta:N about 4:1", "what_changes": "the share of O", "about": "These values are gathered from the members' own records, and the series may have further members that aren't given here. A pair of members is compared in the methods that have both. The methods disagree on it if two put it in opposite orders, each by more than any stated margin, and it's otherwise too close to tell if one is within that margin. Signs are counted likewise. A percentage is null where the mean size is within the margin. Agreement between methods doesn't show that they're right.", "quantities": [{"quantity": "the residual resistivity, in µΩ·cm", "methods_and_checks": ["The Kubo–Greenwood formula on plane-wave DFT in VASP, with our own extrapolation from an added scattering rate η to none, in three glasses of about 140 atoms that a learned potential quenched, with their atoms at rest after relaxations by a learned potential and then PBEsol. The cells' scatter leaves a value unsure by several per cent or more, in all the methods alike, so close members' order is unsure. We haven't tested the size of the glass's cell, or the speed of its quench. This method missed its lab check on glasses. r²SCAN (or PBEsol, for one with moments) was off by a factor of 1.5 on average, where our limit for passing is 1.35, against the measured resistivities of 14 amorphous alloys of transition metals with Si, Al or N. It was too low for 12 of them, and sevenfold too low for the richest in Si. It also put two of Ti with Si in the wrong order, among three pairs that differ only in composition. All were of two elements, only one had N, and none had Cu, Ru, Rh, Ir, B, C, O or two transition metals."], "members": [{"member": "10.0 at.% O", "r²SCAN": 206.0, "PBEsol": 191.0, "LDA": 187.0}, {"member": "25.0 at.% O", "note": "Above about 300 µΩ·cm, localisation and the functionals' too small gaps matter, so the true value may be far higher.", "r²SCAN": 317.0, "PBEsol": 285.0, "LDA": 279.0}, {"member": "40.0 at.% O", "note": "Above about 300 µΩ·cm, localisation and the functionals' too small gaps matter, so the true value may be far higher. A relaxation stopped early, with forces of up to 0.20 eV/Å and pressures of up to 0.2 GPa.", "r²SCAN": 647.0, "PBEsol": 549.0, "LDA": 534.0}], "agreement": {"margin": 10.0, "all methods": {"on_each_member's_sign": {"agree": 3, "disagree": 0}, "on_each_pair's_order": {"agree": 3, "disagree": 0}}, "PBEsol against r²SCAN": {"on_each_member's_sign": {"agree": 3, "disagree": 0}, "on_each_pair's_order": {"agree": 3, "disagree": 0}, "mean_difference": -48.3, "mean_absolute_difference_as_percent_of_the_mean_size": 12.4, "mean_absolute_difference_in_changes_between_members_as_percent_of_their_mean_size": 18.8}, "LDA against r²SCAN": {"on_each_member's_sign": {"agree": 3, "disagree": 0}, "on_each_pair's_order": {"agree": 3, "disagree": 0}, "mean_difference": -56.7, "mean_absolute_difference_as_percent_of_the_mean_size": 14.5, "mean_absolute_difference_in_changes_between_members_as_percent_of_their_mean_size": 21.3}}}]}